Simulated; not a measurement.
{"material": "amorphous SiO₂/largely crystalline HfO₂ with an oxide layer of 75% Ce and 25% Dy", "family": "dipole layers between amorphous silica and largely crystalline hafnia", "design": {"dopant": "Ce", "codopant": "Dy", "share": 25}, "added_cations_1e14_per_cm2": {"Ce": 5.44, "Dy": 1.81}, "method": "Learned potentials made this structure. NEP89 quenched the two films, and PET-MAD relaxed them, and then, with every mass set to 25 u, melted the middle of the stack at 5000 K, held it at 3200 K for 4.5 ps, cooled it to 1400 K in 9 ps and then to 100 K, and relaxed it. r²SCAN in our DFT code at 500 eV (PAW, Γ point, dipole correction) then relaxed it for up to 12 steps, towards 0.12 eV/Å. Atoms tagged 0 stayed where the potentials put them, and those tagged 2 moved as one body. The undoped stacks' and crystalline oxides' values were calculated beforehand in our DFT code, with the same PAW files. A threshold shift is the vacuum step of a blank, which is the same stack with a layer of HfO₂, less this stack's. The learned potential is poor for open 4f shells, so it melted Y in place of Dy, and only the DFT relaxation tells the two apart. There Dy is trivalent, with its 4f electrons held in the core, so their levels are left out of the gap.", "check_against_measurements": "This method missed its check: for six elements, differences between mean shifts were 0.32 V off, where 0.25 was allowed and predicting no change gives 0.44. That supports a large change's direction, and not its size. The other quantities are unchecked. No measured shift was compared for Ce. Measured with Dy alone, in other stacks: about −0.25 V from a 1 nm cap, of which an unknown share reached the interface (Van Elshocht et al., Journal of Vacuum Science and Technology B 27, 209, 2009).", "limits": "There is no silicon channel, gate metal or fixed charge, and the layer was put at the interface by hand. The potentials have no explicit long-range electrostatics. PET-MAD's energies favour large dipoles more than r²SCAN's do, so it probably exaggerates differences between layers. The slab's free faces can set its gap. The melt's height is fixed by an assumed volume for each oxide, which the added thickness mostly repeats.", "note": "This is one small glass. Its step scatters from glass to glass by 0.6 to 1.2 V, depending on the layer, so only the mean of many is a prediction. A state's shares are as our DFT code divides it among the atoms, and another division would give other shares.", "caution": "Some of these results are doubtful; see the notes after them.", "zero_of_the_shifts": "The blank only adds HfO₂ to HfO₂, which should shift nothing, yet its vacuum step lies 0.26 ± 0.05 V from that of the stack with no layer, for an unknown cause. So the zero of these shifts is unsure by about that much, and those from the blank were mostly more negative than the measured ones.", "threshold_shift_of_all_cells_V": {"mean": -0.391, "standard_error": 0.057, "cells": 126, "mean_from_the_stack_with_no_layer": -0.13}, "r2SCAN": {"vacuum_step_hafnia_less_silica_eV": -0.988, "slab_gap_eV": 1.188, "highest_filled_state_shares": {"O": 0.93, "Si": 0.0, "Hf": 0.03, "Ce": 0.02, "Dy": 0.01}, "lowest_empty_state_shares": {"O": 0.04, "Si": 0.0, "Hf": 0.0, "Ce": 0.96, "Dy": 0.0}, "threshold_shift_V": 0.192, "largest_force_left_eV_per_angstrom": 0.053, "dopants": {"Ce": {"effective_coordination_number": 4.61, "oxygen_bond_angstrom": 2.191, "share_of_its_oxygens_on_Si": 0.56, "share_of_its_oxygens_on_Hf": 0.4}, "Dy": {"effective_coordination_number": 6.04, "oxygen_bond_angstrom": 2.297, "share_of_its_oxygens_on_Si": 0.57, "share_of_its_oxygens_on_Hf": 0.5}}, "Si_O_Si_bridges": 39, "oxygens_on_one_Si": 18, "O_O_bonds": 0}, "structure_from_the_learned_potentials": {"cell_angstrom": [10.5, 10.5, 29.0], "elements": "O Si O O Si O O O Si O O O Si Si O O Si O O Si Si Si O O O O O O O Si Si O O Si O Si Si O Si O O O O O O O Si O O Si O Si O Si O Si O O O Si O O O Si O O Si Si O O O O O O Hf O O Hf O Hf O Hf O O Hf O O O O O O Hf O O Hf Hf O O Hf O Hf O O O O O O Hf Hf Hf O Hf O Hf Hf O Hf O O O O Hf O O O Hf Hf O O Hf O O O Hf O O Hf O O O Hf O O O O Ce O O Ce O Ce O O O O O Ce O Dy Ce O O Ce O O Dy O", "tags": "11101001111001111000000001101101110011010000100011111010011010010000101122212222121121212211212111112211211111222112112211221221122212111222122111111111111111111111111", "positions_angstrom": [[1.688, 7.654, 18.339], [6.431, 2.047, 12.521], [6.01, 6.189, 8.881], [5.727, 4.44, 7.113], [5.606, 9.82, 13.411], [9.86, 3.636, 5.713], [4.069, 10.345, 7.452], [7.588, 8.014, 10.209], [2.06, 0.893, 10.667], [6.837, 3.749, 9.401], [2.86, 4.862, 11.848], [3.89, 1.062, 5.109], [5.192, 7.603, 5.897], [2.921, 9.536, 16.96], [5.337, 5.588, 14.466], [3.197, 5.754, 8.826], [1.606, 6.038, 9.06], [2.062, 2.992, 5.462], [9.553, 6.292, 5.871], [6.739, 4.906, 8.271], [4.602, 10.347, 5.907], [10.162, 10.208, 6.339], [0.714, 2.523, 7.65], [4.682, 3.587, 5.025], [3.867, 2.398, 7.368], [5.878, 9.142, 11.929], [0.459, 8.485, 12.403], [0.279, 1.008, 5.542], [8.728, 1.961, 8.998], [8.583, 8.697, 9.163], [3.622, 2.554, 5.748], [1.248, 7.327, 10.05], [1.362, 0.964, 14.52], [7.042, 8.004, 11.705], [6.201, 0.14, 6.074], [4.479, 6.776, 8.741], [0.645, 8.64, 10.808], [0.689, 1.597, 10.043], [4.22, 1.172, 8.394], [3.293, 1.142, 9.674], [7.399, 4.626, 5.137], [4.439, 8.884, 5.199], [8.222, 4.952, 7.584], [5.248, 6.187, 5.103], [5.829, 1.409, 8.77], [1.017, 6.368, 7.579], [5.783, 4.693, 5.52], [9.318, 7.638, 8.207], [1.712, 3.573, 14.324], [0.599, 2.396, 14.668], [2.696, 7.277, 13.534], [8.896, 3.864, 13.131], [1.834, 9.802, 10.805], [8.778, 4.847, 6.038], [5.677, 3.002, 18.095], [7.301, 9.563, 6.577], [8.658, 9.953, 5.798], [9.965, 2.631, 13.501], [0.98, 4.71, 9.699], [10.303, 7.266, 6.963], [6.497, 0.691, 13.47], [10.142, 0.188, 7.893], [4.367, 7.405, 7.268], [7.124, 2.148, 9.507], [7.586, 9.566, 8.18], [0.325, 8.695, 6.309], [10.347, 1.604, 8.661], [0.586, 2.57, 6.034], [7.0, 1.642, 11.035], [6.732, 8.081, 6.174], [9.809, 9.263, 10.1], [4.297, 7.544, 10.158], [8.759, 9.425, 21.96], [5.26, 6.703, 22.16], [1.76, 8.177, 23.545], [4.034, 3.087, 16.07], [3.501, 1.781, 23.969], [0.006, 0.34, 22.439], [5.253, 4.173, 21.963], [0.006, 5.589, 22.446], [7.09, 5.388, 20.268], [5.262, 8.176, 23.55], [3.569, 5.283, 20.308], [8.655, 2.669, 18.2], [7.007, 0.339, 22.446], [3.538, 6.007, 16.57], [7.005, 1.778, 23.974], [10.493, 8.041, 20.144], [0.01, 9.472, 23.912], [1.757, 6.702, 22.158], [5.936, 8.672, 14.499], [8.855, 3.887, 19.92], [1.756, 1.453, 22.153], [4.045, 8.674, 17.812], [8.754, 2.925, 23.55], [1.756, 9.133, 19.875], [3.382, 0.024, 20.336], [3.739, 2.814, 19.741], [5.432, 4.604, 16.263], [1.927, 2.417, 18.143], [1.754, 2.924, 23.547], [7.013, 9.472, 23.923], [8.13, 8.037, 12.898], [4.008, 10.261, 13.495], [3.509, 7.032, 23.969], [6.685, 8.193, 19.52], [7.083, 6.145, 16.526], [5.353, 4.068, 19.859], [7.059, 1.438, 18.774], [3.394, 6.582, 18.63], [0.006, 1.778, 23.97], [3.507, 5.589, 22.444], [8.758, 6.703, 22.158], [3.898, 1.923, 17.741], [1.919, 3.762, 19.834], [8.756, 1.456, 22.157], [0.039, 6.539, 18.676], [0.091, 2.792, 19.932], [3.512, 9.475, 23.921], [0.011, 7.03, 23.974], [1.798, 5.182, 18.47], [8.753, 9.218, 19.781], [5.265, 9.423, 21.964], [5.257, 1.452, 22.16], [7.052, 2.815, 20.244], [8.76, 8.176, 23.547], [7.006, 5.588, 22.448], [10.452, 5.32, 20.342], [10.363, 2.539, 16.101], [3.506, 0.339, 22.443], [6.997, 4.221, 23.924], [1.763, 9.424, 21.96], [7.022, 0.082, 20.331], [5.254, 2.927, 23.549], [5.299, 0.489, 18.403], [0.029, 0.034, 20.182], [5.013, 9.432, 19.749], [8.748, 4.175, 21.966], [7.011, 7.029, 23.975], [1.754, 4.174, 21.964], [7.221, 6.549, 18.518], [10.499, 4.221, 23.92], [3.502, 4.224, 23.921], [1.77, 10.148, 18.033], [3.549, 7.966, 20.147], [4.134, 6.465, 12.088], [2.219, 1.708, 12.03], [8.854, 5.017, 14.269], [0.073, 1.329, 18.191], [6.312, 6.565, 12.069], [1.871, 6.048, 15.463], [8.839, 5.211, 18.376], [9.588, 4.434, 11.789], [7.459, 3.197, 12.997], [0.112, 6.014, 16.494], [5.303, 5.577, 18.352], [1.945, 9.358, 13.677], [4.946, 2.6, 12.674], [3.52, 1.99, 14.123], [1.097, 3.782, 11.604], [8.873, 7.754, 18.309], [2.166, 8.676, 15.782], [7.106, 6.797, 14.355], [8.617, 0.087, 18.284], [6.946, 3.528, 15.856], [8.852, 4.216, 16.371], [3.526, 0.436, 16.354]]}, "structure_after_r2SCAN": {"cell_angstrom": [10.5, 10.5, 29.0], "elements": "O Si O O Si O O O Si O O O Si Si O O Si O O Si Si Si O O O O O O O Si Si O O Si O Si Si O Si O O O O O O O Si O O Si O Si O Si O Si O O O Si O O O Si O O Si Si O O O O O O Hf O O Hf O Hf O Hf O O Hf O O O O O O Hf O O Hf Hf O O Hf O Hf O O O O O O Hf Hf Hf O Hf O Hf Hf O Hf O O O O Hf O O O Hf Hf O O Hf O O O Hf O O Hf O O O Hf O O O O Ce O O Ce O Ce O O O O O Ce O Dy Ce O O Ce O O Dy O", "tags": "11101001111001111000000001101101110011010000100011111010011010010000101122212222121121212211212111112211211111222112112211221221122212111222122111111111111111111111111", "positions_angstrom": [[1.745, 7.774, 18.281], [6.41, 2.12, 12.502], [6.009, 6.189, 8.883], [5.727, 4.44, 7.113], [5.59, 9.894, 13.372], [9.86, 3.636, 5.713], [4.069, 10.345, 7.452], [7.594, 8.047, 10.197], [2.056, 0.917, 10.679], [6.828, 3.751, 9.403], [2.762, 4.994, 11.974], [3.89, 1.062, 5.109], [5.192, 7.603, 5.897], [2.968, 9.657, 16.881], [5.364, 5.673, 14.394], [3.206, 5.749, 8.824], [1.621, 6.059, 9.05], [2.062, 2.992, 5.462], [9.553, 6.292, 5.871], [6.739, 4.906, 8.271], [4.602, 10.347, 5.907], [10.162, 10.208, 6.339], [0.714, 2.523, 7.65], [4.682, 3.587, 5.025], [3.867, 2.398, 7.368], [5.887, 9.238, 11.889], [0.49, 8.391, 12.401], [0.279, 1.008, 5.542], [8.727, 1.96, 9.002], [8.599, 8.71, 9.152], [3.622, 2.554, 5.748], [1.281, 7.368, 10.012], [1.316, 1.0, 14.452], [7.062, 8.113, 11.69], [6.201, 0.14, 6.074], [4.479, 6.776, 8.741], [0.65, 8.633, 10.815], [0.68, 1.584, 10.046], [4.22, 1.172, 8.394], [3.274, 1.118, 9.664], [7.399, 4.626, 5.137], [4.439, 8.884, 5.199], [8.222, 4.952, 7.584], [5.248, 6.187, 5.103], [5.822, 1.41, 8.78], [1.017, 6.368, 7.579], [5.783, 4.693, 5.52], [9.318, 7.638, 8.207], [1.715, 3.596, 14.268], [0.58, 2.444, 14.601], [2.799, 7.373, 13.555], [8.87, 3.948, 13.076], [1.812, 9.832, 10.899], [8.778, 4.847, 6.038], [5.71, 3.124, 18.008], [7.301, 9.563, 6.577], [8.658, 9.953, 5.798], [9.948, 2.713, 13.437], [1.0, 4.733, 9.703], [10.303, 7.266, 6.963], [6.451, 0.782, 13.48], [10.142, 0.188, 7.893], [4.367, 7.405, 7.268], [7.12, 2.152, 9.506], [7.586, 9.566, 8.18], [0.325, 8.695, 6.309], [10.347, 1.604, 8.661], [0.586, 2.57, 6.034], [6.994, 1.664, 11.041], [6.732, 8.081, 6.174], [9.828, 9.268, 10.101], [4.303, 7.523, 10.178], [8.818, 9.525, 21.88], [5.318, 6.802, 22.079], [1.819, 8.276, 23.465], [4.048, 3.209, 15.993], [3.56, 1.88, 23.889], [0.065, 0.44, 22.359], [5.312, 4.272, 21.882], [0.065, 5.688, 22.366], [7.147, 5.492, 20.183], [5.321, 8.275, 23.469], [3.613, 5.394, 20.222], [8.698, 2.785, 18.122], [7.066, 0.438, 22.366], [3.607, 6.15, 16.486], [7.064, 1.878, 23.894], [10.542, 8.142, 20.073], [0.068, 9.571, 23.832], [1.816, 6.801, 22.077], [5.921, 8.754, 14.462], [8.902, 3.99, 19.843], [1.815, 1.552, 22.073], [4.098, 8.801, 17.722], [8.812, 3.024, 23.47], [1.815, 9.245, 19.806], [3.436, 0.137, 20.244], [3.782, 2.932, 19.652], [5.479, 4.685, 16.202], [1.968, 2.554, 18.05], [1.813, 3.024, 23.466], [7.072, 9.571, 23.842], [8.149, 8.204, 12.877], [3.991, 10.324, 13.425], [3.568, 7.132, 23.889], [6.732, 8.304, 19.438], [7.141, 6.217, 16.463], [5.395, 4.175, 19.785], [7.108, 1.549, 18.687], [3.452, 6.699, 18.558], [0.065, 1.877, 23.89], [3.566, 5.689, 22.364], [8.817, 6.802, 22.078], [3.934, 2.033, 17.677], [1.955, 3.89, 19.744], [8.815, 1.555, 22.076], [0.095, 6.663, 18.613], [0.136, 2.89, 19.845], [3.57, 9.574, 23.84], [0.07, 7.129, 23.893], [1.856, 5.302, 18.353], [8.804, 9.332, 19.702], [5.324, 9.522, 21.884], [5.316, 1.551, 22.08], [7.095, 2.918, 20.161], [8.819, 8.275, 23.466], [7.066, 5.687, 22.367], [10.537, 5.408, 20.25], [10.372, 2.638, 16.033], [3.566, 0.438, 22.363], [7.056, 4.32, 23.843], [1.822, 9.523, 21.879], [7.08, 0.191, 20.242], [5.312, 3.026, 23.468], [5.343, 0.61, 18.318], [0.082, 0.138, 20.088], [5.072, 9.551, 19.673], [8.807, 4.274, 21.885], [7.07, 7.128, 23.894], [1.813, 4.273, 21.883], [7.268, 6.658, 18.459], [10.558, 4.32, 23.839], [3.561, 4.323, 23.84], [1.841, 10.278, 17.962], [3.62, 8.082, 20.061], [4.213, 6.449, 12.117], [2.23, 1.77, 12.014], [8.865, 5.107, 14.206], [0.117, 1.437, 18.128], [6.38, 6.664, 12.076], [1.943, 6.069, 15.4], [8.9, 5.33, 18.303], [9.562, 4.512, 11.733], [7.437, 3.281, 12.956], [0.177, 6.135, 16.383], [5.352, 5.689, 18.276], [1.954, 9.393, 13.645], [4.928, 2.693, 12.636], [3.519, 2.037, 14.104], [1.072, 3.822, 11.596], [8.921, 7.866, 18.237], [2.186, 8.769, 15.738], [7.16, 6.916, 14.342], [8.672, 0.2, 18.206], [6.986, 3.611, 15.776], [8.879, 4.315, 16.32], [3.556, 0.553, 16.239]]}, "notes_on_the_results": {"known_limit": "Where our DFT code holds a lanthanide's 4f shell in the core, it uses pslibrary's PAW files with an added f projector. That projector was set by agreement with VASP, so a repeat in VASP isn't wholly independent. "}, "run_times": ["melt and quench of 2 cells with the learned potential PET-MAD, 64 runs (167 atoms): 2,269 to 6,037 s each on 4 vCPUs (AMD EPYC, Intel Xeon).", "r²SCAN relaxation in our DFT code, 127 runs (167 atoms): 453 to 4,989 s each on 16 vCPUs (AMD EPYC, Intel Xeon).", "HSE06 single point in our DFT code, 4 runs (167 atoms): 740 to 1,771 s each on 16 vCPUs (Intel Xeon).", "r²SCAN relaxation in our DFT code, with no result as it passed its time limit: 21,604 s on 16 vCPUs (Intel Xeon)."]}